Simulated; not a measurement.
{"formula": "AlO(OH)", "space_group": "Pnma", "property": "relaxed structure and ground state", "method": {"name": "BLYP", "program": "dft", "in_general": "The crystal is relaxed with density functional theory in a plane-wave PAW code, using BLYP, a GGA functional, with spin. DFT starts from a learned potential's guess (PET-MAD or PET-OMat) where that lies near the starting structure, and from the starting structure too where the guess goes far. A few collinear magnetic orders are tried wherever a moment survives, and the relaxation keeps the starting symmetry unless such an order lowers it. All this is at 0 K, for perfectly ordered crystals, without zero-point energy, spin–orbit coupling, a Hubbard U or long-range dispersion forces."}, "values": {"volume_Å3_per_atom": 7.8, "density_g_per_cm3": 3.19, "formation_energy_eV_per_atom": -2.366, "band_gap_eV": 5.37, "least_direct_gap_eV": 5.37, "magnetic_order": "none"}, "structure": {"cell": {"a": 9.592, "b": 2.894, "c": 4.497}, "sites": [["Al", "4c", 0.1458, 0.25, 0.0476], ["O", "4c", 0.3011, 0.25, 0.7883], ["O", "4c", 0.4455, 0.25, 0.308], ["H", "4c", 0.413, 0.25, 0.0977]], "relaxed_in": "BLYP", "starting_structure": "a measured one from the Crystallography Open Database", "before_relaxation": {"space_group": "Pnma", "cell": {"a": 9.425, "b": 2.845, "c": 4.401}, "sites": [["Al", "4c", 0.1446, 0.25, 0.0448], ["O", "4c", 0.3012, 0.25, 0.7877], ["O", "4c", 0.4465, 0.25, 0.303], ["H", "4c", 0.4124, 0.25, 0.0905]]}}, "measured": ["Measured at an unlisted temperature: a = 9.425 Å, b = 2.845 Å and c = 4.401 Å (Hill, Physics and Chemistry of Minerals, 1979; COD 9005758). The relaxed volume is 5.8% larger. In the measured cell, the relaxed fractional coordinates put every atom within 0.04 Å of its measured place."], "notes_on_the_results": {"notes": ["Relaxed AlO(OH): space group Pnma, 16 atoms in the primitive cell, 7.80 Å³ per atom, 3.19 g/cm³", "Neighbours: Al has 6 O at 1.88 to 2.03 Å [AlO₆ octahedron, angles 76 to 101°]. O1 has 1 H at 1.76 Å on another atom and 3 Al (2 at 1.88 and 1 at 1.89 Å). O2 has 1 H at 1.00 Å and 3 Al (2 at 2.01 and 1 at 2.03 Å). H has 1 O at 1.00 Å, and faces 1 O at 1.76 Å (O–H···O 161°). The shortest Al–Al distance is 2.89 Å.", "Formation energy: −2.366 eV per atom, from fcc Al (space group Fm-3m), O₂ molecules and H₂ molecules.", "Magnetism: no moments survive from a start with parallel spins.", "Band gap (BLYP): 5.37 eV, direct, at Γ."]}, "run_times": {"this_calculation": ["BLYP single point, 2 runs (16 atoms): 5 s (300 k-points) and 7 s (80 k-points, spin-polarised) on 4 vCPUs (AMD EPYC).", "BLYP relaxation (16 atoms, 80 k-points, 9 steps): 7 s on 4 vCPUs (AMD EPYC).", "BLYP single point with band energies, 2 runs (16 atoms, 80 k-points): 3 s (bands at 4 k-points) and 7 s (bands at 118 k-points) on 4 vCPUs (AMD EPYC).", "Together these used 1.9 vCPU-minutes."]}}